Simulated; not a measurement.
{"formula": "Li3Ba2TaN4", "space_group": "C2/c", "property": "orbital make-up of the electronic states", "method": {"name": "r²SCAN, with Löwdin's projections of the states", "program": "our DFT code", "known_error": "In our tests on 61 crystals, our DFT code and VASP agreed within 0.05 eV on a centre and 1 point on a share nine times in ten, but another choice of orbitals often changes a share by 10 to 60% of itself, and typically moves a centre by 0.1 eV, or by 0.3 for an early metal's d and 0.7 for a metal's p."}, "notes": ["Our DFT code projects the states on free atoms' orbitals, made orthogonal by Löwdin's method, and our own script averages over energy, so counts and shares are approximate.", "A shell's centre is the mean energy of the middle 80% of its filled states, over all its element's atoms, and its marks are the means around their 10% and 90% points. Its count includes its share of the bonds, so a formally empty shell has one too.", "What a shell has below the lowest energy that is counted, as in the 2s bands of N, O and F, is left out, so its count can be short.", "Energies are from the valence-band top, and states are counted down to −12 eV, or −17 for Ba 5p. A shell may have gaps between its marks, so its centre is a mean and needn't be a level. Weight in a distant band can pull a mark far out, and the centre too.", "The shares of the highest filled and the lowest empty state are means over any states that are degenerate with them. Those within 0.3 eV can differ, since a flatter band nearby can outweigh that state.", "The rest of the states lies in shells that aren't named, such as most elements' outer s, or in no orbital, as between the atoms. Most metals' empty p shells aren't projected on, so their neighbours' counts and shares take in part of that weight.", "The empty d shell of Ba is projected on for the shares, and not for the counts.", "The d shell of Ba is wide enough to take in part of the neighbours' states, so its weight in the filled states can be too high.", "These states are calculated without spin–orbit coupling, which would split Ba 5p and Ta 5d.", "The remaining notes are on the crystal's structure and ground state.", "The gap in r²SCAN is typically 20 to 30% too narrow, by our tests."], "structure": {"cell": {"a": 11.253, "b": 5.655, "c": 11.063, "beta": 118.79}, "sites": [["Li", "4e", 0, 0.1142, 0.25], ["Li", "8f", 0.1788, 0.2103, 0.5451], ["Ba", "8f", 0.1514, 0.2794, 0.1107], ["Ta", "4e", 0, 0.6345, 0.25], ["N", "8f", 0.078, 0.1631, 0.6629], ["N", "8f", 0.1373, 0.4276, 0.387]], "relaxed_in": "r²SCAN", "starting_structure": "a calculated one from the Materials Project"}, "values": {"filled_shells": {"Ba 5p": {"electrons_per_atom": 5.9, "centre_eV": -12.07, "lower_mark_eV": -13.3, "upper_mark_eV": -11.1}, "Ta 5d": {"electrons_per_atom": 3.2, "centre_eV": -2.34, "lower_mark_eV": -6.2, "upper_mark_eV": -1.7}, "N 2p": {"electrons_per_atom": 4.5, "centre_eV": -1.42, "lower_mark_eV": -2.6, "upper_mark_eV": -0.3}}, "shares_within_0.3_eV_of_the_valence_band_top_percent": {"N 2p": 88, "Ba 5d": 6, "Ta 5d": 1, "the rest": 5}, "shares_within_0.3_eV_of_the_conduction_band_bottom_percent": {"Ba 5d": 66, "Ta 5d": 11, "N 2p": 9, "the rest": 13}, "shares_of_the_highest_filled_state_percent": {"N 2p": 91, "Ba 5d": 3, "Ta 5d": 1, "the rest": 5}, "shares_of_the_lowest_empty_state_percent": {"Ba 5d": 75, "N 2p": 9, "Ta 5d": 6, "the rest": 10}}, "ground_state": {"method": "r²SCAN", "program": "our DFT code", "energy_above_hull_meV_per_atom": 0, "magnetic_order": "none"}, "notes_on_the_results": {"notes": ["The highest energy at which Ba 5p holds most of the states is −10.86 eV, and the next band begins 7.90 eV above that."]}, "run_times": {"this_property": ["Our DFT code, r²SCAN single point with density of states, 2 runs (20 atoms, 5×5×5 k-mesh, 12×12×12 k-mesh for the density of states): 74 to 79 s each on 16 vCPUs (AMD EPYC).", "Of these, the runs added for the analysis of the shells (methods run: r²SCAN) used 20 vCPU-minutes.", "Of these, the runs added for the analysis of the band edges (methods run: r²SCAN) used 21 vCPU-minutes.", "A calculation may also rest on runs that weren't added for it."]}}